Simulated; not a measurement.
{"formula": "CaFeO2", "space_group": "P-42_1m", "property": "band gap", "method": {"name": "HSE06, without phonons or spin–orbit coupling", "program": "dft", "known_error": "In our tests on 44 magnetic insulators of 3d metals, HSE06 missed the measured gap, mostly an edge of absorption, by 0.7 eV on average, and was usually too wide."}, "notes": ["Whether the gap is direct is judged in the zone of the magnetic cell, which is twice as large as the crystal's primitive cell and folds its bands.", "Excitations within a partly filled d shell can absorb light far below this gap.", "The remaining notes are on the crystal's structure and ground state.", "r²SCAN+U can choose the wrong magnetic order, or give one to a crystal that really has none."], "caution": "The crystal's structure or ground state is in some doubt; see the notes after the results.", "values": {"band_gap_eV": 2.81, "gap_type": "indirect", "least_direct_gap_eV": 2.89, "sizes_of_the_largest_moments_within_atomic_spheres_μB": {"Fe": 3.37}}, "structure": {"cell": {"a": 5.507, "c": 3.379}, "sites": [["Ca", "2c", 0, 0.5, 0.4164], ["Fe", "2a", 0, 0, 0], ["O", "4e", 0.222, 0.722, 0.8883]], "relaxed_in": "r²SCAN+U (U = 2.5 eV on Fe)", "starting_structure": "a calculated one from the Materials Project"}, "ground_state": {"method": "r²SCAN+U", "program": "dft", "energy_above_hull_meV_per_atom": 35, "band_gap_eV": 2.28, "magnetic_order": "antiferromagnetic"}, "notes_on_the_results": {"notes": ["The remaining notes are on the crystal's structure and ground state.", "The lowest calculated mixture of competing phases rests on the fitted energy of Fe, with which that metal's compounds are usually off by 0.1 eV for each of its atoms, and seldom by over 0.3. Alloys and other metal-rich compounds of Fe are left out in r²SCAN+U, and one of them might lower the mixture."]}, "run_times": {"this_property": ["HSE06 single point with band energies (16 atoms, 32 k-points, bands at 1 k-point, spin-polarised): 32 s on 16 vCPUs (AMD EPYC)."]}}